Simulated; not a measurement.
{"formula": "LaPdAuGe2", "space_group": "I-4m2", "property": "relaxed structure and formation energy", "method": {"name": "r²SCAN", "program": "dft", "known_error": "On alloys and other crystals with few anions or none in our tests, it missed measured formation enthalpies by 0.05 eV per atom and volumes by 1.5% on average. Its competing phases and elements may have used any of our builds. Put on one zero, their energies agreed within 0.13 meV per atom in nine of ten, but about one magnetic run in fifty ended in another state."}, "notes": ["A learned potential took the relaxation's first steps, and DFT finished it. No distortion of lower symmetry was looked for, except any that an order of spins or orbitals brings, so the crystal may be unstable against one.", "The values with spin–orbit coupling rest on a further run, with no atom moved. All the others leave it out.", "The hull is built from a list of measured and predicted phases of these elements, in the same method. Most of those were relaxed by a learned potential and then loosely by DFT, which in a few left the potential's cell as it was.", "In our tests the cohesive energies of 22 transition metals missed by 0.4 eV per atom on average, and a compound carries its elements' errors in proportion.", "The states at the Fermi level are averaged over about 0.1 eV.", "The formation energy is relative to double hcp La, fcc Pd (ferromagnetic in r²SCAN, unlike the real metal; the moments lower that metal by about 10 meV per Pd atom), fcc Au and diamond Ge."], "values": {"formation_energy_eV_per_atom": -0.773, "energy_above_hull_meV_per_atom": 17, "cohesive_energy_eV_per_atom": 4.62, "band_gap_eV": 0.0, "states_at_fermi_level_per_eV_per_atom": 0.36, "unenhanced_sommerfeld_coefficient_mJ_per_K2_per_mol_of_atoms": 0.84, "density_g_per_cm3": 9.69, "volume_Å3_per_atom": 20.14, "magnetic_order": "none", "formation_energy_with_spin_orbit_eV_per_atom": -0.781, "band_gap_with_spin_orbit_eV": 0.0, "states_at_fermi_level_with_spin_orbit_per_eV_per_atom": 0.36, "dimensions_of_bonding": 3, "is_polar": false, "nearest_neighbours_Å": {"Ge–Ge": 2.49, "Au–Ge": 2.58, "Pd–Ge": 2.58, "La–Ge": 3.36}, "neighbours": {"La": "8 Ge at 3.36 Å, 4 Pd at 3.40 Å and 4 Au at 3.40 Å [2 more Ge at 3.94 Å]", "Pd": "4 Ge at 2.58 Å, 4 Au at 3.12 Å and 4 La at 3.40 Å", "Au": "4 Ge at 2.58 Å, 4 Pd at 3.12 Å and 4 La at 3.40 Å", "Ge": "1 Ge at 2.49 Å, 2 Pd at 2.58 Å, 2 Au at 2.58 Å and 4 La at 3.36 Å [1 more La at 3.94 Å]"}, "lowest_mixture_of_other_formulas": [{"formula": "La2Pd3AuGe4", "space_group": "P-4m2", "share_of_atoms": 0.667, "formation_energy_eV_per_atom": -0.834, "structure_is_from": "Alexandria"}, {"formula": "LaAu2Ge2", "space_group": "I4/mmm", "share_of_atoms": 0.333, "formation_energy_eV_per_atom": -0.643, "structure_is_by_analogy": true}], "energy_above_that_mixture_meV_per_atom": -3}, "structure": {"cell": {"a": 4.409, "c": 10.36}, "sites": [["La", "2a", 0, 0, 0], ["Pd", "2c", 0, 0.5, 0.25], ["Au", "2d", 0, 0.5, 0.75], ["Ge", "4e", 0, 0, 0.38]], "relaxed_in": "r²SCAN", "before_relaxation": {"source": "a calculated one from the Open Quantum Materials Database", "space_group": "I-4m2", "cell": {"a": 4.436, "c": 10.465}, "sites": [["La", "2a", 0, 0, 0], ["Pd", "2c", 0, 0.5, 0.25], ["Au", "2d", 0, 0.5, 0.75], ["Ge", "4e", 0, 0, 0.3806]]}}, "notes_on_the_results": {"notes": ["The crystal lies 17 meV per atom above another structure of this formula, one built by analogy with a form of LaPtAuGe₂, in space group P4/nmm. That structure has a formation energy of −0.790 eV per atom and 20.2 Å³ per atom, and is listed with 10 atoms in its primitive cell. On its own mesh of k-points, that structure's gap is zero in r²SCAN.", "No lower state came from starting with parallel or opposed spins."]}, "run_times": {"relaxation_and_ground_state": ["The learned potential PET-MAD, first guess at the structure, which DFT may not use (5 atoms): 7 s on 4 vCPUs (AMD EPYC).", "r²SCAN single point, 11 runs: from 9 s (5 atoms, 400 k-points, light settings) to 51 s (10 atoms, 216 k-points, spin-polarised, light settings) on 4 vCPUs (Intel Xeon), summing to 3.5 min.", "r²SCAN single point (10 atoms, 256 k-points, spin-polarised, light settings): 29 s on 16 vCPUs (Intel Xeon).", "r²SCAN relaxation, 2 runs (5 atoms, 5 steps): 20 s (400 k-points) and 31 s (864 k-points) on 4 vCPUs (Intel Xeon).", "r²SCAN single point with band energies (5 atoms, 512 k-points, bands at 199 k-points): 27 s on 4 vCPUs (Intel Xeon).", "r²SCAN single point with density of states (5 atoms, 243 k-points, 1,944-point k-mesh for the density of states): 26 s on 4 vCPUs (Intel Xeon).", "r²SCAN+SOC single point with density of states (5 atoms, 243 k-points, 1,944-point k-mesh for the density of states): 22 s on 16 vCPUs (Intel Xeon).", "Together these used 35 vCPU-minutes."]}}